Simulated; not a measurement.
{"formula": "PdAu2Bi2", "space_group": "C2/m", "property": "orbital make-up of the electronic states", "method": {"name": "r²SCAN, with Löwdin's projections of the states", "program": "our DFT code", "known_error": "In our tests on 61 crystals, our DFT code and VASP agreed within 0.05 eV on a centre and 1 point on a share nine times in ten, but another choice of orbitals often changes a share by 10 to 60% of itself, and typically moves a centre by 0.1 eV, or by 0.3 for an early metal's d and 0.7 for a metal's p."}, "notes": ["Our DFT code projects the states on free atoms' orbitals, made orthogonal by Löwdin's method, and our own script averages over energy, so counts and shares are approximate.", "A shell's centre is the mean energy of the middle 80% of its filled states, over all its element's atoms, and its marks are the means around their 10% and 90% points. Its count includes its share of the bonds, so a formally empty shell has one too.", "Energies are from the Fermi level, and states are counted down to −12 eV, or −17 for Bi 6s and Bi 6p. A shell may have gaps between its marks, so its centre is a mean and needn't be a level. Weight in a distant band can pull a mark far out, and the centre too.", "Densities of states are of both spins, and are converged to about 5%, except beside narrow peaks and in dips. Those at the Fermi level are averaged over about 0.1 eV, so beside a steep edge they take in its tail.", "The rest of the states lies in shells that aren't named, such as most elements' outer s, or in no orbital, as between the atoms. Most metals' empty p shells aren't projected on, so their neighbours' counts and shares take in part of that weight.", "These states are calculated without spin–orbit coupling, which would split Au 5d and Bi 6p."], "values": {"filled_shells": {"Pd 4d": {"electrons_per_atom": 9.4, "centre_eV": -2.94, "lower_mark_eV": -5.0, "upper_mark_eV": -1.6}, "Au 5d": {"electrons_per_atom": 9.7, "centre_eV": -4.52, "lower_mark_eV": -5.7, "upper_mark_eV": -2.7}, "Bi 6s": {"electrons_per_atom": 1.9, "centre_eV": -10.98, "lower_mark_eV": -12.4, "upper_mark_eV": -3.9}, "Bi 6p": {"electrons_per_atom": 3.1, "centre_eV": -3.46, "lower_mark_eV": -6.3, "upper_mark_eV": -0.6}}, "states_at_the_fermi_level_per_eV_per_atom": 0.45, "mean_states_per_eV_per_atom_in_ranges_from_the_fermi_level": {"−1.5 to 0 eV": 0.44, "−0.3 to 0 eV": 0.41, "0 to 0.3 eV": 0.4, "0 to 1.5 eV": 0.39}, "shares_at_the_fermi_level_percent": {"Bi 6p": 56, "Pd 4d": 13, "Au 5d": 9, "Bi 6s": 3, "the rest": 19}, "states_at_the_fermi_level_per_eV_per_atom_of_its_element": {"Pd 4d": 0.29, "Au 5d": 0.1, "Bi 6s": 0.034, "Bi 6p": 0.63}}, "structure": {"cell": {"a": 10.545, "b": 3.977, "c": 11.451, "beta": 113.06}, "sites": [["Pd", "4i", 0.2186, 0, 0.3058], ["Au", "4i", 0.0436, 0, 0.8973], ["Au", "4i", 0.1458, 0, 0.5201], ["Bi", "4i", 0.3064, 0, 0.88], ["Bi", "4i", 0.4971, 0, 0.324]], "relaxed_in": "r²SCAN", "starting_structure": "a calculated one from the Alexandria database"}, "ground_state": {"method": "r²SCAN", "program": "our DFT code", "energy_above_hull_meV_per_atom": 70, "magnetic_order": "none"}, "notes_on_the_results": {"notes": ["Within 1.5 eV of the Fermi level the density of states, per eV and atom and averaged over about 0.1 eV, is highest (0.57) at −1.40 eV. Within 1.5 eV of the Fermi level it is lowest (0.34) at +0.85 eV."]}, "run_times": {"this_property": ["Our DFT code, r²SCAN single point with density of states (10 atoms, 10×10×10 k-mesh, 18×18×18 k-mesh for the density of states): 2.6 min on 16 vCPUs (AMD EPYC)."]}}